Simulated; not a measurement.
{"formula": "Sb3AsS6", "space_group": "Pmc2_1", "property": "surface energy and band edges", "of": {"face": "(0 1 1)", "terminations": ["S, with S at 1.18 Å beneath it as cut", "S, with S at 1.46 Å beneath it as cut"]}, "method": {"name": "r²SCAN+rVV10 on a slab", "program": "dft"}, "notes": ["The cut isn't flat, but goes round some atoms.", "The cut breaks only long contacts, 3.3 Sb–S (3.13 Å) per nm², for the two new faces together.", "The slab's two sides differ, so its energy and stress are their means, and any pair of numbers is in the order of the terminations.", "The slab is bare and stoichiometric. A learned potential (PET-OMat) chose its cut.", "The values leave out spin–orbit coupling.", "The remaining notes are on the crystal's structure and ground state.", "Without spin–orbit coupling, a narrow gap in r²SCAN+rVV10 of a compound of Sb, Te, Hg or Tl can be too wide as well as too narrow."], "caution": "Some of these results are doubtful; see the notes after them.", "values": {"mean_surface_energy_J_per_m2": null, "ionisation_energy_eV": null, "electron_affinity_eV": null}, "structure": {"cell": {"a": 3.766, "b": 11.061, "c": 11.528}, "sites": [["Sb", "2a", 0, 0.0827, 0], ["Sb", "2a", 0, 0.2861, 0.3198], ["Sb", "2b", 0.5, 0.2232, 0.6129], ["As", "2b", 0.5, 0.4296, 0.9162], ["S", "2a", 0, 0.0628, 0.6706], ["S", "2a", 0, 0.3148, 0.8452], ["S", "2a", 0, 0.3834, 0.512], ["S", "2b", 0.5, 0.1324, 0.4167], ["S", "2b", 0.5, 0.1965, 0.0947], ["S", "2b", 0.5, 0.4495, 0.257]], "relaxed_in": "r²SCAN+rVV10", "starting_structure": "a calculated one from the Materials Project", "slab": {"atoms": 60, "thickness_A": 23.9, "surface_cell": {"a": 3.77, "b": 15.98, "gamma": 90.0}}}, "ground_state": {"method": "r²SCAN+rVV10", "program": "dft", "energy_above_hull_meV_per_atom": 20, "magnetic_order": "none"}, "notes_on_the_results": {"notes": ["As cut, the slab has an electric field inside, from a polar cut or from charge that passes between its sides, and it wasn't relaxed. Another termination of this face needn't have one. Such a field tilts a slab's levels, and makes its energy depend on its thickness. So its figures are unreliable, and none is given as a value."], "on_the_method": {"known_error": "None applies, since it gives no value."}}, "run_times": {"this_property": ["The learned potential PET-OMat, first guess at the structure, which DFT may not use (20 atoms): 8 s on 4 vCPUs (Intel Xeon).", "The learned potential PET-OMat, screening and relaxations of candidate slabs, 6 runs: from 39 s (at most 128 atoms, 1 face) to 7.2 min (at most 128 atoms, 13 faces) on 16 vCPUs (AMD EPYC), summing to 20 min.", "r²SCAN+rVV10 single point, 9 runs: from 24 s (20 atoms, 96 k-points) to 2.4 min (100 atoms, 6 k-points, cell with vacuum) on 16 vCPUs (AMD EPYC), summing to 9.3 min.", "r²SCAN+rVV10 single point, 9 runs (20 atoms): from 23 s (36 k-points) to 47 s (12 k-points, cell with vacuum) on 4 vCPUs (AMD EPYC), summing to 4.9 min.", "r²SCAN+rVV10 relaxation in a fixed cell (20 atoms, 10 k-points, cell with vacuum, 11 steps): 59 s on 4 vCPUs (AMD EPYC 9R45).", "r²SCAN+rVV10 relaxation in a fixed cell, 3 runs (10 k-points, cell with vacuum): from 22 s (20 atoms, 5 steps) to 47 s (40 atoms, 9 steps) on 16 vCPUs (AMD EPYC), summing to 1.9 min.", "r²SCAN+rVV10 single point with band energies, 2 runs (40 atoms, bands at 21 k-points, cell with vacuum): 62 s (12 k-points) and 67 s (24 k-points) on 16 vCPUs (AMD EPYC).", "r²SCAN+rVV10 single point with band energies, 2 runs (20 atoms, bands at 1 k-point): 23 s (32 k-points) and 23 s (24 k-points) on 4 vCPUs (AMD EPYC).", "HSE06 single point with band energies (20 atoms, 32 k-points, bands at 1 k-point): 30 s on 32 vCPUs (AMD EPYC).", "HSE06 single point, 2 runs (20 atoms, cell with vacuum): 6.3 min (8 k-points) and 9.2 min (10 k-points) on 16 vCPUs (AMD EPYC).", "Together these used 14 vCPU-hours.", "These runs were for 8 cuts of its faces together."]}}